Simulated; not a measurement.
{"formula": "La8CoIrPd2", "space_group": "P2/m", "property": "orbital make-up of the electronic states", "method": {"name": "r²SCAN, with Löwdin's projections of the states", "program": "our DFT code", "known_error": "In our tests on 61 crystals, our DFT code and VASP agreed within 0.05 eV on a centre and 1 point on a share nine times in ten, but another choice of orbitals often changes a share by 10 to 60% of itself, and typically moves a centre by 0.1 eV, or by 0.3 for an early metal's d and 0.7 for a metal's p."}, "notes": ["Our DFT code projects the states on free atoms' orbitals, made orthogonal by Löwdin's method, and our own script averages over energy, so counts and shares are approximate.", "A shell's centre is the mean energy of the middle 80% of its filled states, over all its element's atoms, and its marks are the means around their 10% and 90% points. Its count includes its share of the bonds, so a formally empty shell has one too.", "Energies are from the Fermi level, and states are counted down to −12 eV, or −17 for La 5d. A shell may have gaps between its marks, so its centre is a mean and needn't be a level. Weight in a distant band can pull a mark far out, and the centre too.", "Densities of states are of both spins, and are converged to about 5%, except beside narrow peaks and in dips. Those at the Fermi level are averaged over about 0.1 eV, so beside a steep edge they take in its tail.", "The rest of the states lies in shells that aren't named, such as most elements' outer s, or in no orbital, as between the atoms. Most metals' empty p shells aren't projected on, so their neighbours' counts and shares take in part of that weight.", "The d shell of La is wide enough to take in part of the neighbours' states, so its weight in the filled states and at the Fermi level can be too high.", "The f shell of La is empty in the free atom, so its count is mixed in from other states, and its weight in the filled states and at the Fermi level depends much on the projection.", "These states are calculated without spin–orbit coupling, which would split Ir 5d.", "The remaining notes are on the crystal's structure and ground state.", "r²SCAN puts the magnetic metals Cr, Fe and Co too low in energy beside many of their compounds, so one that has been made can seem unstable, most of all where that element is among its competing phases."], "values": {"filled_shells": {"La 5d": {"electrons_per_atom": 2.2, "centre_eV": -1.65, "lower_mark_eV": -3.6, "upper_mark_eV": -0.2}, "La 4f": {"electrons_per_atom": 0.2, "centre_eV": -1.9, "lower_mark_eV": -3.7, "upper_mark_eV": -0.2}, "Co 3d": {"electrons_per_atom": 7.9, "centre_eV": -1.78, "lower_mark_eV": -2.1, "upper_mark_eV": -1.4}, "Ir 5d": {"electrons_per_atom": 7.9, "centre_eV": -2.98, "lower_mark_eV": -3.4, "upper_mark_eV": -2.4}, "Pd 4d": {"electrons_per_atom": 9.1, "centre_eV": -3.74, "lower_mark_eV": -4.1, "upper_mark_eV": -3.3}}, "states_at_the_fermi_level_per_eV_per_atom": 0.78, "mean_states_per_eV_per_atom_in_ranges_from_the_fermi_level": {"−1.5 to 0 eV": 0.76, "−0.3 to 0 eV": 0.92, "0 to 0.3 eV": 0.87, "0 to 1.5 eV": 1.35}, "shares_at_the_fermi_level_percent": {"La 5d": 73, "La 4f": 7, "Co 3d": 2, "Pd 4d": 2, "Ir 5d": 1, "the rest": 15}, "states_at_the_fermi_level_per_eV_per_atom_of_its_element": {"La 5d": 0.85, "La 4f": 0.082, "Co 3d": 0.23, "Ir 5d": 0.11, "Pd 4d": 0.095}}, "structure": {"cell": {"a": 6.177, "b": 8.8, "c": 7.032, "beta": 94.89}, "sites": [["La", "2m", 0.3947, 0, 0.2383], ["La", "2n", 0.4037, 0.5, 0.2405], ["La", "4o", 0.1068, 0.2411, 0.7736], ["Co", "1a", 0, 0, 0], ["Ir", "1b", 0, 0.5, 0], ["Pd", "2l", 0.5, 0.2497, 0.5]], "relaxed_in": "r²SCAN", "starting_structure": "a calculated one from the Alexandria database"}, "ground_state": {"method": "r²SCAN", "program": "our DFT code", "energy_above_hull_meV_per_atom": 80, "magnetic_order": "none"}, "notes_on_the_results": {"notes": ["Within 1.5 eV of the Fermi level the density of states, per eV and atom and averaged over about 0.1 eV, is highest (2.20) at the upper end of that range. Within 1.5 eV of the Fermi level it is lowest (0.55) at −0.60 eV."]}, "run_times": {"this_property": ["Our DFT code, r²SCAN single point with density of states (12 atoms, 120 k-points, 880-point k-mesh for the density of states): 3.3 min on 16 vCPUs (Intel Xeon)."]}}